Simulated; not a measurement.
{"material": "amorphous Ta₀.₇Y₀.₃O₂.₂ on SiGe", "family": "amorphous insulators on silicon, germanium and other cubic channels", "design": {"channel": "SiGe", "host": "Ta", "guest": "Y", "share": 0.3, "nitrogen": 0}, "what": "one periodic stack of amorphous Ta₀.₇Y₀.₃O₂.₂ and SiGe(001), with two interfaces", "formula": "Ta25Y11Ge44O95Si44", "method": "A stack is periodic, with two abrupt interfaces on SiGe(001), and has no native oxide, interlayer, hydrogen or fixed charge. The insulator has just enough extra anions to take the electrons of the faces' cut bonds. The channel is an unstrained, ordered cell of eight atoms, and not a random alloy. The insulator was melted and quenched between the faces by the learned potential PET-MAD, with every mass set to 25 u, under restraints that keep the channel whole, its back bonds free of anions, the anions apart and the film unpolarised. Then r²SCAN relaxed it for up to about eight steps at one k-point, with the channel's inner planes held, and lined up the two sides by the potentials at their atoms. The insulator's edges are medians over 6 cells of the glass alone, which PET-MAD quenched and r²SCAN relaxed. They are from PBE0 with 1/ε∞ of exact exchange, in one snapshot of PET-MAD's zero-point and 300 K vibrations. The channel's edges are HSE06's at r²SCAN's lattice, with the valence edge raised as spin–orbit coupling raises r²SCAN's. The code is our DFT code, but for the channel's lattice and spin–orbit shift and the glass's ε∞, which are VASP's.", "check_against_measurements": {"summary": "This method failed its check, against internal photoemission from one group on 12 channels and photoemission from seven groups on silicon. Between channels, a change in the insulator's conduction edge over the channel's valence edge was 0.68 eV off (root mean square), where 0.5 was allowed and predicting no change gives 0.70. A change of insulator was 0.69 eV off for electrons, against 0.64, and 0.87 for holes, against 0.92. Without silica, both were about twice as far off as predicting no change. Against internal photoemission, the conduction edges of insulators other than silica lay 0.5 eV too low on silicon, on average, and 0.5 eV too high on germanium. Barriers for holes were 0.7 eV too high on average, and Al₂O₃'s and HfO₂'s on silicon 0.9 to 2.3 eV too high. Nine of the alloy channels weren't compared, SiGe among them. The channel's gap, which the barrier for electrons subtracts, is unchecked, as are the density, the permittivity and the bonds.", "properties": {}}, "caveats": ["The potential feels no long-range field, and it sets where the ions near the interface end up, and so the interface's dipole. Melting eight pairs again in r²SCAN moved their mean barriers by up to 0.7 eV, and the standard errors leave that out.", "A stack has a gap if r²SCAN gives it over 0.3 eV at its one k-point. The others are averaged in, and the mean is unsound if they are the majority.", "By our own rule, a cell is partly crystallised if its cations' strongest Bragg peak is over half a perfect crystal's. Glassy ones have 0.15 to 0.4 of it, and some lie between.", "The hybrid's gaps of these glasses can miss those of real films by about 2 eV either way. Silica's is 9.9 eV against a measured 8.9 (Afanas'ev and Stesmans, 2000)."], "this_stack": {"electron_barrier_ev": 1.044, "hole_barrier_ev": 3.932, "r2scan_gap_at_one_k_point_ev": 0.881}, "mean_of_all_stacks": {"electron_barrier_ev": 1.37, "hole_barrier_ev": 3.604, "percent_with_a_gap": 100.0}, "partly_crystallised": false, "strongest_bragg_peak_of_the_cations": 0.24, "mean_atom_of_the_channel_faces": {"bonds_to_insulator_anions": 2.188, "bonds_to_insulator_cations": 0.0, "bonds_along_the_face": 0.0, "share_with_under_four_bonds": 0.0}, "largest_force_left_ev_angstrom": 0.038, "quench_ps": 13.8, "structure_from_learned_potential": {"lattice_angstrom": [[11.106, 0.0, 0.0], [0.0, 11.106, 0.0], [0.0, 0.0, 32.069]], "sites_fractional": [["Si", 0.0094, 0.9856, 0.4236], ["Ge", 0.2831, 0.2669, 0.435], ["Si", 0.9983, 0.3995, 0.4613], ["Ge", 0.2681, 0.7801, 0.4297], ["Si", 0.4845, 0.974, 0.4314], ["Ge", 0.7542, 0.2732, 0.4354], ["Si", 0.4965, 0.4708, 0.4363], ["Ge", 0.7845, 0.7714, 0.4314], ["Si", 0.119, 0.3749, 0.3983], ["Ge", 0.3874, 0.1233, 0.3898], ["Si", 0.1293, 0.8711, 0.3808], ["Ge", 0.3887, 0.6238, 0.3953], ["Si", 0.6239, 0.3785, 0.3871], ["Ge", 0.8778, 0.1271, 0.3916], ["Si", 0.627, 0.873, 0.3895], ["Ge", 0.9083, 0.6077, 0.3964], ["Si", 0.0055, 0.2529, 0.3491], ["Ge", 0.2528, 0.0082, 0.3448], ["Si", 0.9989, 0.7432, 0.3453], ["Ge", 0.2461, 0.5035, 0.3516], ["Si", 0.5058, 0.2496, 0.3458], ["Ge", 0.7471, 0.0046, 0.3471], ["Si", 0.5053, 0.7461, 0.3475], ["Ge", 0.7556, 0.5111, 0.3486], ["Si", 0.1223, 0.125, 0.303], ["Ge", 0.3778, 0.375, 0.303], ["Si", 0.1223, 0.625, 0.303], ["Ge", 0.3778, 0.875, 0.303], ["Si", 0.6223, 0.125, 0.303], ["Ge", 0.8778, 0.375, 0.303], ["Si", 0.6223, 0.625, 0.303], ["Ge", 0.8778, 0.875, 0.303], ["Si", 0.0027, 0.0, 0.2597], ["Ge", 0.2472, 0.25, 0.2597], ["Si", 0.0027, 0.5, 0.2597], ["Ge", 0.2472, 0.75, 0.2597], ["Si", 0.5027, 0.0, 0.2597], ["Ge", 0.7472, 0.25, 0.2597], ["Si", 0.5027, 0.5, 0.2597], ["Ge", 0.7472, 0.75, 0.2597], ["Si", 0.1223, 0.375, 0.2164], ["Ge", 0.3778, 0.125, 0.2164], ["Si", 0.1223, 0.875, 0.2164], ["Ge", 0.3778, 0.625, 0.2164], ["Si", 0.6223, 0.375, 0.2164], ["Ge", 0.8778, 0.125, 0.2164], ["Si", 0.6223, 0.875, 0.2164], ["Ge", 0.8778, 0.625, 0.2164], ["Si", 0.0027, 0.25, 0.1732], ["Ge", 0.2472, 0.0, 0.1732], ["Si", 0.0027, 0.75, 0.1732], ["Ge", 0.2472, 0.5, 0.1732], ["Si", 0.5027, 0.25, 0.1732], ["Ge", 0.7472, 0.0, 0.1732], ["Si", 0.5027, 0.75, 0.1732], ["Ge", 0.7472, 0.5, 0.1732], ["Si", 0.1223, 0.125, 0.1299], ["Ge", 0.3778, 0.375, 0.1299], ["Si", 0.1223, 0.625, 0.1299], ["Ge", 0.3778, 0.875, 0.1299], ["Si", 0.6223, 0.125, 0.1299], ["Ge", 0.8778, 0.375, 0.1299], ["Si", 0.6223, 0.625, 0.1299], ["Ge", 0.8778, 0.875, 0.1299], ["Si", 0.9961, 0.0083, 0.0871], ["Ge", 0.2506, 0.25, 0.0874], ["Si", 0.997, 0.5047, 0.0855], ["Ge", 0.2462, 0.7497, 0.0883], ["Si", 0.5063, 0.9954, 0.0864], ["Ge", 0.7572, 0.2469, 0.0863], ["Si", 0.5001, 0.5033, 0.0884], ["Ge", 0.746, 0.7494, 0.0824], ["Si", 0.1262, 0.3824, 0.0466], ["Ge", 0.3906, 0.1279, 0.0457], ["Si", 0.1145, 0.8777, 0.0489], ["Ge", 0.3963, 0.6487, 0.0469], ["Si", 0.6318, 0.3801, 0.0491], ["Ge", 0.8899, 0.1348, 0.0373], ["Si", 0.6103, 0.8709, 0.0376], ["Ge", 0.8893, 0.6364, 0.0361], ["Si", 0.058, 0.2362, 0.9988], ["Ge", 0.2457, 0.0013, 0.0095], ["Si", 0.9948, 0.7935, 0.9955], ["Ge", 0.2437, 0.5337, 0.0096], ["Si", 0.533, 0.244, 0.0066], ["Ge", 0.7482, 0.0019, 0.9987], ["Si", 0.5332, 0.7478, 0.9792], ["Ge", 0.7284, 0.5192, 0.0006], ["O", 0.1783, 0.3139, 0.8852], ["O", 0.1678, 0.2656, 0.7593], ["Ta", 0.2652, 0.4788, 0.8622], ["Y", 0.0845, 0.4623, 0.754], ["O", 0.7374, 0.0002, 0.5383], ["O", 0.2985, 0.5165, 0.6233], ["Ta", 0.3762, 0.4726, 0.6806], ["O", 0.7145, 0.6526, 0.6353], ["O", 0.2915, 0.4536, 0.9656], ["O", 0.905, 0.4151, 0.8975], ["O", 0.4196, 0.1154, 0.9286], ["O", 0.0579, 0.3447, 0.6211], ["Ta", 0.5951, 0.7912, 0.6366], ["Y", 0.9072, 0.9441, 0.917], ["O", 0.2182, 0.0778, 0.8279], ["O", 0.5819, 0.0413, 0.7457], ["O", 0.7815, 0.424, 0.5431], ["O", 0.7479, 0.7914, 0.4851], ["Y", 0.1247, 0.666, 0.5269], ["O", 0.1306, 0.6497, 0.7513], ["Y", 0.4833, 0.5033, 0.9426], ["O", 0.0057, 0.9487, 0.859], ["O", 0.2516, 0.8688, 0.7129], ["O", 0.3872, 0.4004, 0.8936], ["Y", 0.2955, 0.2671, 0.9405], ["O", 0.0198, 0.2345, 0.8378], ["Ta", 0.2075, 0.7135, 0.7058], ["O", 0.9281, 0.0988, 0.6239], ["O", 0.4047, 0.7021, 0.9554], ["O", 0.205, 0.0491, 0.6181], ["O", 0.0194, 0.28, 0.491], ["O", 0.1775, 0.4537, 0.6892], ["Ta", 0.7614, 0.5138, 0.6615], ["Y", 0.5373, 0.3685, 0.8373], ["O", 0.1075, 0.056, 0.4511], ["O", 0.9597, 0.7926, 0.5393], ["O", 0.1317, 0.1954, 0.6788], ["O", 0.936, 0.1378, 0.9143], ["O", 0.9156, 0.8931, 0.4499], ["Ta", 0.7752, 0.0528, 0.6457], ["O", 0.5822, 0.5137, 0.8838], ["O", 0.8791, 0.8856, 0.9868], ["Y", 0.6531, 0.6913, 0.7555], ["O", 0.3435, 0.3056, 0.8242], ["O", 0.2295, 0.609, 0.8966], ["O", 0.2161, 0.0005, 0.5335], ["O", 0.3782, 0.5618, 0.8264], ["Ta", 0.7407, 0.4072, 0.7692], ["O", 0.1492, 0.4406, 0.8193], ["O", 0.7494, 0.4337, 0.8348], ["O", 0.0603, 0.3066, 0.9545], ["O", 0.4632, 0.9019, 0.6433], ["O", 0.6109, 0.7317, 0.8251], ["O", 0.2046, 0.8548, 0.8881], ["O", 0.3812, 0.8854, 0.4494], ["O", 0.8533, 0.3942, 0.4504], ["O", 0.6003, 0.5021, 0.7808], ["O", 0.7361, 0.5313, 0.7197], ["Ta", 0.6019, 0.09, 0.5239], ["O", 0.2766, 0.7378, 0.5766], ["O", 0.5827, 0.2428, 0.555], ["O", 0.6138, 0.7899, 0.9389], ["O", 0.0249, 0.5051, 0.4959], ["Y", 0.5507, 0.3135, 0.6205], ["O", 0.7475, 0.2841, 0.7245], ["O", 0.5359, 0.4772, 0.6645], ["O", 0.7161, 0.4672, 0.9479], ["O", 0.1199, 0.6794, 0.6572], ["Y", 0.4425, 0.9223, 0.714], ["Y", 0.9824, 0.3814, 0.5512], ["O", 0.471, 0.7764, 0.7655], ["O", 0.6167, 0.1446, 0.983], ["O", 0.6444, 0.1442, 0.6368], ["Ta", 0.5833, 0.1057, 0.9188], ["O", 0.5918, 0.6148, 0.9925], ["O", 0.9028, 0.4451, 0.771], ["O", 0.0521, 0.8087, 0.9474], ["O", 0.5093, 0.7079, 0.5939], ["O", 0.0904, 0.2044, 0.5625], ["O", 0.4747, 0.3242, 0.9705], ["O", 0.2796, 0.8999, 0.9678], ["O", 0.4554, 0.7807, 0.8748], ["O", 0.794, 0.052, 0.7022], ["O", 0.6753, 0.2499, 0.4865], ["O", 0.2576, 0.2109, 0.486], ["O", 0.9658, 0.0366, 0.5147], ["Ta", 0.7137, 0.1337, 0.7529], ["O", 0.5952, 0.7771, 0.6949], ["Ta", 0.0878, 0.164, 0.6216], ["O", 0.2823, 0.813, 0.8126], ["O", 0.3951, 0.3754, 0.4511], ["Ta", 0.427, 0.7257, 0.8199], ["Ta", 0.3771, 0.5968, 0.577], ["O", 0.8291, 0.0541, 0.7883], ["Ta", 0.1269, 0.1171, 0.5081], ["O", 0.1684, 0.6603, 0.9837], ["Ta", 0.6342, 0.8085, 0.879], ["Ta", 0.7534, 0.5078, 0.8879], ["Ta", 0.1623, 0.9193, 0.8343], ["Ta", 0.8681, 0.8996, 0.5115], ["O", 0.5879, 0.9754, 0.8797], ["O", 0.3646, 0.3825, 0.7305], ["O", 0.0513, 0.8833, 0.7895], ["O", 0.6602, 0.2534, 0.7937], ["Y", 0.3282, 0.9298, 0.584], ["O", 0.6133, 0.2389, 0.8878], ["O", 0.3014, 0.5482, 0.5306], ["O", 0.7326, 0.0101, 0.9424], ["O", 0.3587, 0.636, 0.7004], ["O", 0.5817, 0.493, 0.4783], ["O", 0.5544, 0.0397, 0.4702], ["O", 0.7911, 0.8855, 0.8602], ["Ta", 0.1869, 0.2482, 0.8175], ["Ta", 0.9999, 0.279, 0.8952], ["O", 0.3658, 0.2976, 0.6571], ["O", 0.1655, 0.1343, 0.9866], ["Ta", 0.8872, 0.9077, 0.8091], ["O", 0.9327, 0.5202, 0.6623], ["O", 0.0625, 0.5468, 0.5814], ["Ta", 0.2759, 0.2391, 0.7067], ["O", 0.7332, 0.377, 0.6315], ["O", 0.8134, 0.7924, 0.778], ["O", 0.7703, 0.6729, 0.8887], ["O", 0.4885, 0.0158, 0.5549], ["O", 0.1856, 0.7454, 0.4731], ["Ta", 0.2329, 0.7594, 0.9376], ["O", 0.5245, 0.4649, 0.5671], ["Ta", 0.0899, 0.511, 0.6379], ["O", 0.3543, 0.1052, 0.7202], ["O", 0.7252, 0.9018, 0.626], ["Ta", 0.6309, 0.3954, 0.5249]]}, "structure_after_r2scan": {"lattice_angstrom": [[11.106, 0.0, 0.0], [0.0, 11.106, 0.0], [0.0, 0.0, 32.069]], "sites_fractional": [["Si", 0.0068, 0.982, 0.4219], ["Ge", 0.2816, 0.2608, 0.4328], ["Si", 0.9975, 0.3914, 0.459], ["Ge", 0.2636, 0.7752, 0.4286], ["Si", 0.4832, 0.9674, 0.429], ["Ge", 0.7534, 0.2694, 0.4325], ["Si", 0.4944, 0.4652, 0.4332], ["Ge", 0.786, 0.767, 0.4287], ["Si", 0.1201, 0.3682, 0.3977], ["Ge", 0.3877, 0.1193, 0.3887], ["Si", 0.1274, 0.8669, 0.3799], ["Ge", 0.3864, 0.6214, 0.3951], ["Si", 0.6247, 0.3757, 0.3853], ["Ge", 0.8759, 0.1238, 0.3909], ["Si", 0.6277, 0.8675, 0.3885], ["Ge", 0.9113, 0.6057, 0.3959], ["Si", 0.0038, 0.2511, 0.3484], ["Ge", 0.2509, 0.0052, 0.3442], ["Si", 0.996, 0.7419, 0.3442], ["Ge", 0.2448, 0.5002, 0.3511], ["Si", 0.5042, 0.2481, 0.3448], ["Ge", 0.7456, 0.0016, 0.3463], ["Si", 0.5025, 0.7437, 0.3467], ["Ge", 0.7564, 0.5111, 0.3478], ["Si", 0.1223, 0.125, 0.303], ["Ge", 0.3778, 0.375, 0.303], ["Si", 0.1223, 0.625, 0.303], ["Ge", 0.3778, 0.875, 0.303], ["Si", 0.6223, 0.125, 0.303], ["Ge", 0.8778, 0.375, 0.303], ["Si", 0.6223, 0.625, 0.303], ["Ge", 0.8778, 0.875, 0.303], ["Si", 0.0027, 0.0, 0.2597], ["Ge", 0.2472, 0.25, 0.2597], ["Si", 0.0027, 0.5, 0.2597], ["Ge", 0.2472, 0.75, 0.2597], ["Si", 0.5027, 0.0, 0.2597], ["Ge", 0.7472, 0.25, 0.2597], ["Si", 0.5027, 0.5, 0.2597], ["Ge", 0.7472, 0.75, 0.2597], ["Si", 0.1223, 0.375, 0.2164], ["Ge", 0.3778, 0.125, 0.2164], ["Si", 0.1223, 0.875, 0.2164], ["Ge", 0.3778, 0.625, 0.2164], ["Si", 0.6223, 0.375, 0.2164], ["Ge", 0.8778, 0.125, 0.2164], ["Si", 0.6223, 0.875, 0.2164], ["Ge", 0.8778, 0.625, 0.2164], ["Si", 0.0027, 0.25, 0.1732], ["Ge", 0.2472, 0.0, 0.1732], ["Si", 0.0027, 0.75, 0.1732], ["Ge", 0.2472, 0.5, 0.1732], ["Si", 0.5027, 0.25, 0.1732], ["Ge", 0.7472, 0.0, 0.1732], ["Si", 0.5027, 0.75, 0.1732], ["Ge", 0.7472, 0.5, 0.1732], ["Si", 0.1223, 0.125, 0.1299], ["Ge", 0.3778, 0.375, 0.1299], ["Si", 0.1223, 0.625, 0.1299], ["Ge", 0.3778, 0.875, 0.1299], ["Si", 0.6223, 0.125, 0.1299], ["Ge", 0.8778, 0.375, 0.1299], ["Si", 0.6223, 0.625, 0.1299], ["Ge", 0.8778, 0.875, 0.1299], ["Si", 0.9956, 0.0068, 0.0871], ["Ge", 0.2485, 0.2506, 0.0873], ["Si", 0.9952, 0.5036, 0.0856], ["Ge", 0.2474, 0.7475, 0.0874], ["Si", 0.5048, 0.995, 0.0858], ["Ge", 0.7564, 0.2469, 0.086], ["Si", 0.5001, 0.5031, 0.0878], ["Ge", 0.7447, 0.7495, 0.0825], ["Si", 0.1186, 0.3769, 0.0458], ["Ge", 0.3863, 0.1274, 0.0449], ["Si", 0.1115, 0.8739, 0.0486], ["Ge", 0.3925, 0.6409, 0.0436], ["Si", 0.6279, 0.3766, 0.0482], ["Ge", 0.8854, 0.1303, 0.0367], ["Si", 0.6099, 0.8686, 0.0365], ["Ge", 0.8835, 0.6319, 0.036], ["Si", 0.0478, 0.2307, 0.998], ["Ge", 0.2392, 0.0011, 0.0101], ["Si", 0.9889, 0.7888, 0.9963], ["Ge", 0.2346, 0.5242, 0.0088], ["Si", 0.5273, 0.243, 0.0053], ["Ge", 0.7484, 0.9947, 0.9983], ["Si", 0.5249, 0.7381, 0.9814], ["Ge", 0.7265, 0.5127, 0.0], ["O", 0.1701, 0.2979, 0.8836], ["O", 0.1636, 0.248, 0.7578], ["Ta", 0.2535, 0.4668, 0.862], ["Y", 0.0726, 0.4451, 0.7539], ["O", 0.7337, 0.9917, 0.5362], ["O", 0.3057, 0.5024, 0.6203], ["Ta", 0.3681, 0.4609, 0.6783], ["O", 0.6987, 0.6372, 0.6339], ["O", 0.2714, 0.4423, 0.963], ["O", 0.898, 0.3976, 0.8891], ["O", 0.4131, 0.107, 0.93], ["O", 0.0416, 0.334, 0.6198], ["Ta", 0.5851, 0.7805, 0.6359], ["Y", 0.8974, 0.9229, 0.9152], ["O", 0.2067, 0.0602, 0.8289], ["O", 0.5646, 0.0252, 0.7465], ["O", 0.7779, 0.416, 0.5399], ["O", 0.7493, 0.7839, 0.4827], ["Y", 0.1207, 0.6561, 0.5256], ["O", 0.1153, 0.6333, 0.7496], ["Y", 0.455, 0.5026, 0.9427], ["O", 0.9914, 0.8675, 0.8573], ["O", 0.2378, 0.8498, 0.7106], ["O", 0.3766, 0.3886, 0.8924], ["Y", 0.288, 0.2546, 0.9408], ["O", 0.0151, 0.2244, 0.8336], ["Ta", 0.193, 0.6948, 0.7038], ["O", 0.9165, 0.0872, 0.623], ["O", 0.3956, 0.7011, 0.9543], ["O", 0.1897, 0.0355, 0.6158], ["O", 0.014, 0.2709, 0.4889], ["O", 0.1658, 0.451, 0.686], ["Ta", 0.732, 0.4973, 0.6615], ["Y", 0.5279, 0.3589, 0.8394], ["O", 0.1073, 0.0499, 0.4493], ["O", 0.9588, 0.7849, 0.5374], ["O", 0.1233, 0.1879, 0.6765], ["O", 0.939, 0.1105, 0.9054], ["O", 0.9123, 0.8902, 0.4479], ["Ta", 0.762, 0.0424, 0.6443], ["O", 0.5774, 0.4973, 0.8889], ["O", 0.872, 0.877, 0.9851], ["Y", 0.6412, 0.6776, 0.756], ["O", 0.3385, 0.2886, 0.8229], ["O", 0.223, 0.6001, 0.8947], ["O", 0.2154, 0.9961, 0.5317], ["O", 0.3726, 0.5447, 0.8265], ["Ta", 0.7263, 0.3937, 0.77], ["O", 0.1449, 0.426, 0.8173], ["O", 0.7328, 0.4275, 0.8339], ["O", 0.0381, 0.2921, 0.9521], ["O", 0.4521, 0.8893, 0.6427], ["O", 0.5964, 0.7206, 0.8248], ["O", 0.2007, 0.8506, 0.8883], ["O", 0.3772, 0.8819, 0.4465], ["O", 0.8535, 0.3898, 0.4468], ["O", 0.5847, 0.4896, 0.779], ["O", 0.7254, 0.519, 0.7202], ["Ta", 0.5959, 0.0791, 0.5226], ["O", 0.2717, 0.7265, 0.5739], ["O", 0.5753, 0.2349, 0.5512], ["O", 0.6002, 0.7855, 0.9388], ["O", 0.024, 0.4956, 0.4943], ["Y", 0.5391, 0.3012, 0.6164], ["O", 0.726, 0.2711, 0.7248], ["O", 0.5327, 0.4632, 0.6651], ["O", 0.75, 0.4607, 0.9483], ["O", 0.1036, 0.6691, 0.655], ["Y", 0.4293, 0.9033, 0.7137], ["Y", 0.9762, 0.3727, 0.5489], ["O", 0.4568, 0.7607, 0.7652], ["O", 0.6118, 0.1442, 0.9815], ["O", 0.6329, 0.1319, 0.6313], ["Ta", 0.5765, 0.0974, 0.9197], ["O", 0.59, 0.6018, 0.9857], ["O", 0.8909, 0.425, 0.7692], ["O", 0.0457, 0.8014, 0.948], ["O", 0.5038, 0.7018, 0.5911], ["O", 0.0848, 0.1958, 0.5612], ["O", 0.4656, 0.3228, 0.9692], ["O", 0.2702, 0.8999, 0.9674], ["O", 0.4411, 0.7703, 0.874], ["O", 0.7712, 0.0436, 0.7009], ["O", 0.6729, 0.2446, 0.4833], ["O", 0.2539, 0.2068, 0.4842], ["O", 0.9642, 0.0287, 0.5121], ["Ta", 0.6952, 0.1188, 0.7539], ["O", 0.5849, 0.7643, 0.6944], ["Ta", 0.075, 0.1523, 0.6197], ["O", 0.2631, 0.7904, 0.8112], ["O", 0.3933, 0.37, 0.4481], ["Ta", 0.4149, 0.7102, 0.8201], ["Ta", 0.3749, 0.5846, 0.5741], ["O", 0.8103, 0.0353, 0.7874], ["Ta", 0.1243, 0.1113, 0.5061], ["O", 0.1639, 0.653, 0.9829], ["Ta", 0.6197, 0.8018, 0.8796], ["Ta", 0.7477, 0.4998, 0.889], ["Ta", 0.1503, 0.8996, 0.8331], ["Ta", 0.866, 0.8917, 0.5101], ["O", 0.5715, 0.9668, 0.8804], ["O", 0.3509, 0.3713, 0.7279], ["O", 0.0384, 0.9027, 0.7861], ["O", 0.646, 0.2404, 0.7947], ["Y", 0.3201, 0.9184, 0.5823], ["O", 0.6055, 0.2277, 0.8874], ["O", 0.2958, 0.5362, 0.5283], ["O", 0.728, 0.0036, 0.9418], ["O", 0.3482, 0.6239, 0.6971], ["O", 0.5789, 0.487, 0.4757], ["O", 0.5514, 0.0322, 0.4686], ["O", 0.7714, 0.8808, 0.8583], ["Ta", 0.183, 0.2297, 0.8165], ["Ta", 0.9927, 0.2626, 0.892], ["O", 0.3566, 0.2858, 0.6551], ["O", 0.1585, 0.132, 0.9854], ["Ta", 0.875, 0.8886, 0.8079], ["O", 0.9078, 0.5078, 0.6607], ["O", 0.0526, 0.5374, 0.5809], ["Ta", 0.2674, 0.2243, 0.7049], ["O", 0.7202, 0.3628, 0.6286], ["O", 0.8095, 0.7685, 0.7773], ["O", 0.7586, 0.6654, 0.8881], ["O", 0.4829, 0.0042, 0.5535], ["O", 0.1835, 0.7412, 0.4729], ["Ta", 0.2267, 0.7589, 0.9386], ["O", 0.5186, 0.4553, 0.5645], ["Ta", 0.0622, 0.5006, 0.638], ["O", 0.3444, 0.0881, 0.7159], ["O", 0.715, 0.889, 0.6253], ["Ta", 0.6278, 0.3867, 0.5214]]}, "definitions": "The barrier for holes is the channel's valence edge less the insulator's, and that for electrons is the insulator's conduction edge less the channel's. By our own rule, the glass's valence edge passes over one filled level for every 20 anions, which in oxides usually puts it 0.2 to 0.7 eV under the highest, and with nitrogen can put it further. Its conduction edge passes over up to as many empty levels that are spread over fewer than ten atoms.", "run_times": ["r²SCAN and HSE06 on the channel's crystal in our DFT code (8 atoms): 40 s on 16 vCPUs (AMD EPYC).", "melt, quench and vibrations of the glass with PET-MAD, 6 runs (96 atoms): 1,650 to 1,811 s each on 4 vCPUs (AMD EPYC).", "r²SCAN relaxation of the glass in our DFT code, 6 runs (96 atoms): 253 to 549 s each on 16 vCPUs (AMD EPYC, Intel Xeon).", "levels of the glass in our DFT code, once with HSE06 and twice with dielectric-dependent PBE0, 6 runs (96 atoms): 205 to 773 s each on 16 vCPUs (AMD EPYC, Intel Xeon).", "melt and quench of the insulator on the channel with PET-MAD, 10 runs (219 atoms): 651 to 1,032 s each on 16 vCPUs (AMD EPYC, Intel Xeon).", "r²SCAN relaxation of the stack in our DFT code, 10 runs (219 atoms): 188 to 1,100 s each on 16 vCPUs (AMD EPYC, Intel Xeon)."]}